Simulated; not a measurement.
{"formula": "Mn2P4O13", "space_group": "P2_1/c", "property": "relaxed structure and formation energy", "method": {"name": "r²SCAN+U (U = 1.7 eV on Mn)", "program": "dft", "known_error": "On oxides and halides with a U in our tests, it missed measured formation enthalpies by 0.03 eV per atom and volumes by 1% on average. Its competing phases and elements may have used any of our builds. Put on one zero, their energies agreed within 0.13 meV per atom in nine of ten, but about one magnetic run in fifty ended in another state."}, "notes": ["The hull is built from a list of measured and predicted phases of these elements, in the same method. Most of those were relaxed by a learned potential and then loosely by DFT, which in a few left the potential's cell as it was.", "The energies of the metals with a U, and of O₂, F₂ and Cl₂, each have a shift that is fitted to measured formation enthalpies.", "A label such as Mn1 counts that element's sites, in the structure's order.", "The formation energy is relative to Mn's fitted energy, black P (measured enthalpies usually start from red P or else from white P, which lies higher) and O₂'s fitted energy.", "The relaxed crystal is itself among the listed phases, one from the Materials Project.", "Its gap is called direct or indirect in the zone of the magnetic cell, which is twice as large as the crystal's primitive cell and folds its bands.", "In our tests on oxides, the gap in r²SCAN with a U missed measured ones by 0.5 eV on average, and was about as often too wide as too narrow.", "r²SCAN+U can choose the wrong magnetic order, or give one to a crystal that really has none."], "caution": "Some of these results are doubtful; see the notes after them.", "values": {"formation_energy_eV_per_atom": -2.335, "energy_above_hull_meV_per_atom": 10, "band_gap_eV": 1.76, "gap_is_direct": true, "least_direct_gap_eV": 1.76, "density_g_per_cm3": 3.13, "volume_Å3_per_atom": 12.32, "magnetic_order": "antiferromagnetic", "kind_of_order_is_decided_in_this_method": true, "net_moment_μB_per_formula_unit": 0.0, "dimensions_of_bonding": 3, "is_polar": false, "nearest_neighbours_Å": {"P–O": 1.48, "Mn–O": 1.87}, "neighbours": {"Mn1 and Mn2": "6 O (5 at 1.87 to 2.11 and 1 at 2.38 to 2.39 Å) [MnO₆ octahedron, uneven bonds, angles 78 to 101°]", "P1, P2, P3 and P4": "4 O at 1.48 to 1.62 Å", "O1, O2, O3, O4, O10, O12 and O13": "1 P at 1.48 to 1.52 Å and 1 Mn at 1.89 to 2.11 Å (P–O–Mn 131 to 176°)", "O5, O8 and O9": "2 P at 1.57 to 1.62 Å (136 to 138° apart)", "O6 and O7": "1 P at 1.54 to 1.55 Å and 2 Mn (1 at 1.94 to 1.96 and 1 at 2.38 to 2.39 Å)", "O11": "1 P at 1.52 Å and 1 Mn at 1.87 Å (P–O–Mn 143°)"}, "shortest_distances_of_other_pairs_Å": {"Mn–Mn": 3.37}, "lowest_mixture_of_other_formulas": [{"formula": "MnP3O9", "space_group": "Pccn", "share_of_atoms": 0.684, "formation_energy_eV_per_atom": -2.347, "structure_is_from": "the Materials Project"}, {"formula": "MnPO4", "space_group": "P2_1/c", "share_of_atoms": 0.316, "formation_energy_eV_per_atom": -2.34, "structure_is_by_analogy": true}], "energy_above_that_mixture_meV_per_atom": 10}, "structure": {"cell": {"a": 8.396, "b": 8.876, "c": 13.263, "beta": 108.61}, "sites": [["Mn", "4e", 0.033, 0.0063, 0.2194], ["Mn", "4e", 0.4398, 0.5035, 0.7299], ["P", "4e", 0.1623, 0.7353, 0.9272], ["P", "4e", 0.2343, 0.699, 0.1586], ["P", "4e", 0.2685, 0.2234, 0.843], ["P", "4e", 0.479, 0.2516, 0.0682], ["O", "4e", 0.0486, 0.6298, 0.4055], ["O", "4e", 0.1258, 0.6109, 0.8481], ["O", "4e", 0.1121, 0.1493, 0.8541], ["O", "4e", 0.1274, 0.6226, 0.2128], ["O", "4e", 0.1555, 0.6618, 0.0337], ["O", "4e", 0.2259, 0.1392, 0.2681], ["O", "4e", 0.2399, 0.6266, 0.6657], ["O", "4e", 0.3502, 0.703, 0.4527], ["O", "4e", 0.3603, 0.1961, 0.4564], ["O", "4e", 0.3859, 0.1168, 0.8179], ["O", "4e", 0.4145, 0.644, 0.1907], ["O", "4e", 0.4003, 0.1164, 0.1008], ["O", "4e", 0.4845, 0.6126, 0.8624]], "relaxed_in": "r²SCAN+U (U = 1.7 eV on Mn)", "before_relaxation": {"source": "a calculated one from the Materials Project", "space_group": "P2_1/c", "cell": {"a": 8.384, "b": 9.002, "c": 13.399, "beta": 107.87}, "sites": [["Mn", "4e", 0.0348, 0.0011, 0.2221], ["Mn", "4e", 0.4437, 0.5012, 0.738], ["P", "4e", 0.1404, 0.7411, 0.929], ["P", "4e", 0.2268, 0.7022, 0.1599], ["P", "4e", 0.2747, 0.2242, 0.8418], ["P", "4e", 0.4973, 0.2486, 0.0681], ["O", "4e", 0.0274, 0.624, 0.4048], ["O", "4e", 0.1026, 0.6126, 0.8544], ["O", "4e", 0.1199, 0.1483, 0.855], ["O", "4e", 0.1262, 0.63, 0.2209], ["O", "4e", 0.128, 0.6756, 0.0368], ["O", "4e", 0.2327, 0.1316, 0.275], ["O", "4e", 0.2413, 0.6252, 0.6725], ["O", "4e", 0.3309, 0.6996, 0.4547], ["O", "4e", 0.3751, 0.2082, 0.4564], ["O", "4e", 0.3858, 0.1248, 0.804], ["O", "4e", 0.4007, 0.6367, 0.1774], ["O", "4e", 0.423, 0.1173, 0.1079], ["O", "4e", 0.4676, 0.6107, 0.8693]]}}, "notes_on_the_results": {"notes": ["DFT reaches this structure both by itself and after a learned potential has taken the relaxation's first steps. No distortion of lower symmetry was looked for, except any that an order of spins or orbitals brings, so the crystal may be unstable against one.", "Through its 6 O, each Mn shares an edge with 1 Mn, and corners with 6 P. Through their 4 O, P1 and P4 each share corners with 2 Mn and 2 P (P–O–P 136 to 138°). Through their 4 O, P2 and P3 each share corners with 4 Mn and 1 P (P–O–P 136°).", "Learned potentials relaxed some other structures of this formula and put them higher, and DFT didn't calculate them, so one may still be lower. The nearest are in space groups C222_1 and C2/c, and are estimated to lie about 30 and 35 meV per atom higher.", "Occupations of the d shells' natural orbitals, out of 1 for each spin, with U = 1.7 eV on Mn: Mn1, majority 0.99 × 3, 0.98, 0.41 and minority 0.22, 0.12, 0.09, 0.06, 0.05; Mn2, majority 0.99 × 3, 0.98, 0.40 and minority 0.22, 0.13, 0.08, 0.06 × 2.", "The electrons with a U may settle in several states, and this is the lowest that a search found in this cell."]}, "run_times": {"relaxation_and_ground_state": ["The learned potential PET-OMat, first guess at the structure, which DFT may not use (76 atoms): 33 s on 4 vCPUs (AMD EPYC).", "r²SCAN+U single point, 2 runs (spin-polarised): 4 s (76 atoms, 12 k-points) and 4 s (152 atoms, 9 k-points, light settings) on one H100 GPU.", "r²SCAN+U single point, 56 runs (spin-polarised): from 17 s (76 atoms, 12 k-points, light settings) to 7.2 min (76 atoms, 60 k-points) on 16 vCPUs, summing to 52 min.", "r²SCAN+U single point, 4 runs (76 atoms, 12 k-points, spin-polarised, light settings): 67 s to 2.4 min each on 4 vCPUs (Intel Xeon), summing to 7.0 min.", "r²SCAN+U search for the lowest filling of the orbitals, 2 runs (spin-polarised, light settings): 56 s (76 atoms, 4 k-points) and 84 s (152 atoms, 2 k-points) on 16 vCPUs (AMD EPYC).", "r²SCAN+U search for the lowest filling of the orbitals (76 atoms, 4 k-points, spin-polarised, light settings): 5 s on one H100 GPU.", "r²SCAN+U relaxation, 2 runs (76 atoms, 12 k-points, spin-polarised): 50 s (8 steps) and 83 s (10 steps) on 16 vCPUs (AMD EPYC).", "r²SCAN+U single point with band energies, 2 runs (152 atoms, 30 k-points, spin-polarised): 4.0 min (bands at 13 k-points) and 5.3 min (bands at 33 k-points) on 16 vCPUs (AMD EPYC).", "r²SCAN+U single point with band energies (152 atoms, 30 k-points, bands at 8 k-points, spin-polarised): 8 s on one H100 GPU.", "Together these used 18 vCPU-hours and 21 s of an H100."]}}